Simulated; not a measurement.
{"formula": "Sr3Ga2N4", "space_group": "Pnna", "property": "effective masses", "method": {"name": "r²SCAN without spin–orbit coupling or phonons, as the bare bands' conductivity masses, averaged over each edge's carriers at 300 K", "program": "The DFT code and BoltzTraP2 26.3.1", "known_error": "We have no test on bands as narrow as its holes', whose masses depend strongly on the functional, and whose real carriers often hop as small polarons, while in our tests the electrons' masses of 12 semiconductors were 8% off HSE06's."}, "notes": ["A carrier's mass is the harmonic mean over directions.", "The distance to the next band is the least at one k-point, among the states within 0.1 eV of the edge.", "The remaining notes are on the crystal's structure and ground state.", "The gap in r²SCAN is typically 20 to 30% too narrow, by our tests."], "caution": "The crystal's structure or ground state is in some doubt; see the notes after the results.", "values": {"electron_mass_mₑ": 0.29, "electron_masses_by_direction_mₑ": {"along b": 0.26, "along c": 0.28, "along a": 0.33}, "electron_density_of_states_mass_mₑ": 0.28, "effective_density_of_conduction_states_at_300_K_per_cm3": 3.7e+18, "conduction_bottom_at": "Γ", "distance_to_the_next_conduction_band_eV": 1.08, "hole_mass_mₑ": 4.5, "hole_masses_by_direction_mₑ": {"along b": 3.6, "along c": 4.1, "along a": 6.8}, "hole_density_of_states_mass_mₑ": 11, "effective_density_of_valence_states_at_300_K_per_cm3": 8.9e+20, "valence_top_at": "Γ", "distance_to_the_next_valence_band_eV": 0.0}, "structure": {"cell": {"a": 5.943, "b": 10.257, "c": 9.535}, "sites": [["Sr", "4c", 0.25, 0, 0.0959], ["Sr", "8e", 0.1093, 0.1545, 0.4126], ["Ga", "4c", 0.25, 0, 0.7704], ["Ga", "4d", 0.6612, 0.25, 0.25], ["N", "8e", 0.0079, 0.0955, 0.6684], ["N", "8e", 0.1254, 0.6469, 0.6245]], "relaxed_in": "r²SCAN", "starting_structure": "a measured one from the Crystallography Open Database"}, "ground_state": {"method": "r²SCAN", "program": "dft", "energy_above_hull_meV_per_atom": 0, "magnetic_order": "none"}, "notes_on_the_results": {"notes": ["The remaining notes are on the crystal's structure and ground state.", "Learned potentials relaxed some other structures of this formula and put them higher, and DFT didn't calculate them, so one may still be lower."]}, "run_times": {"this_property": ["r²SCAN single point with band energies, 6 runs (36 atoms, 16 k-points): from 15 s (bands at 24 k-points) to 67 s (bands at 320 k-points) on 16 vCPUs (AMD EPYC), summing to 4.5 min.", "r²SCAN single point with band energies (36 atoms, 16 k-points, bands at 1 k-point): 16 s on 4 vCPUs (AMD EPYC).", "BoltzTraP2, band interpolation and Boltzmann transport (36 atoms, 11 bands, 525 irreducible k-points): 9 s on 4 vCPUs (Intel Xeon).", "Together these used 74 vCPU-minutes."]}}